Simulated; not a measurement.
{"fragment": "Ir(C2H5)Cl2", "formula": "IrC2H5Cl2", "face": "Ir(111)", "about": "Part of a network of reactions for the thermal atomic layer deposition of Ir on itself. The slab was cut from the crystal at rev-vdW-DF2's lattice (a = 3.859 Å), and is 11.1 Å thick, with its lowest 67% of atoms held. In rev-vdW-DF2's tests of this slab with Cl, CO and an adatom, a finer k-mesh than the energies' moved an energy of adsorption by up to 0.02 eV (1.0%), a wider cell (where the site was the same) by 0.05 eV (2.3%), and more held layers by 0.06 eV (2.9%), where the percentages are of those energies' mean size.", "method": "Plane-wave PAW DFT. rev-vdW-DF2 made the structures and vibrations, from starts that learned potentials proposed, and r²SCAN+rVV10, optB88-vdW and RPBE are single points on those structures. optB88-vdW is close kin to rev-vdW-DF2, so their agreement shows little, and RPBE has no dispersion, so it binds large fragments too weakly. A star marks what is adsorbed. Each fragment is alone in its cell on a clean face, where a film that grows is crowded and rough. Energies are electronic, with no zero-point energy unless they say so. The slab is Ir96, with its lowest 64 atoms held, in a cell of 1.03 nm² by 30 Å, with a dipole correction. Its k-mesh is 2×2 shifted for structures and 3×3 shifted for energies, which are extrapolated from a Gaussian smearing of 0.2 eV. Each energy had a search for lower electronic states. rev-vdW-DF2's also tested for a magnet, and the other methods have spin only where it found one. Free molecules and solids were relaxed in rev-vdW-DF2 too, in cells and meshes of their own, and each method has one cutoff for them and the slab. Atoms count as bonded within 1.22 times the sum of their covalent radii plus 0.1 Å, and hollows of different stacking aren't told apart. Wavenumbers are with the slab held still, so by the reduced mass the stretch of a bond to one of its atoms is too low, by up to about half where that atom is much the lighter.", "search": "The learned potential PET-MAD relaxed 112 starts, which were made by docking it at random sites. It then tried 96 changes to the lowest. Another learned potential relaxed 144 more starts. DFT relaxed 5 of the proposed structures.", "known_errors": ["Against 9 binding energies of H, O and small molecules on Ru, Rh and Ir, derived from measurements, the mean absolute error was 0.33 eV (29% of the mean size) in rev-vdW-DF2, 0.49 (43%) in r²SCAN+rVV10, 0.33 (29%) in optB88-vdW and 0.29 (25%) in RPBE. In rev-vdW-DF2, all of them were too strong. RPBE's error is mostly that of NH₃ and two alkanes, which it binds too weakly or not at all. In rev-vdW-DF2, 7 differences between them of over 0.2 eV (0.61 on average) were 25% off, and 100% had the right sign. So rev-vdW-DF2 missed our pass mark (0.2 eV and 25%, with differences under 50% off and 85% right in sign). Trends between faces are barely tested. No measured case had a halogen, a precursor or a large ligand, or was on Mo or a compound.", "In all 26 whole reactions that were checked against tabulated enthalpies (of metal halides, carbonyls and RuO₄), all four methods put the way from the gaseous precursor to the film too far uphill, by a mean 1.6 to 1.9 eV a molecule (47% to 57% of the mean size). Their spread doesn't show this error, and how it's shared among the steps is unknown.", "A random 75 early fragments were searched again, about three times as hard and from another seed. In rev-vdW-DF2 that found a state over 0.1 eV lower (3% of a mean formation energy) in 6 of them, by at most 0.8 eV. The larger ones among them had had about 50 to 65 starts on PET-MAD, where later ones have 112."], "first_starts_that_became_something_else_on_PET-MAD": {"Ir(C2H5)Cl* + Cl*": 36}, "formation_energy_eV": {"reaction": "Ir(solid) + 2 CH4(g) + 2 HCl(g) → Ir(C2H5)Cl2* + 2.5 H2(g)", "rev-vdW-DF2": 0.26, "r²SCAN+rVV10": 0.03, "optB88-vdW": 0.13, "RPBE": 1.7, "range": "1.67 eV, 315% of their mean size (0.23 eV without RPBE)", "signs": "too near zero to tell"}, "in_rev-vdW-DF2": {"bonded": "Ir to 3 Ir; Cl to 1 Ir (×2)", "bonds_to_the_slab_Å": {"Ir1–Ir(s)": [2.55, 2.6, 2.94], "Cl9–Ir(s)": [2.37], "Cl10–Ir(s)": [2.4]}, "own_bonds_Å": {"Ir1–C2": 2.09, "C2–C5": 1.52, "Ir1–Cl9": 2.35, "Ir1–Cl10": 2.33}, "bader_charge_e": -0.3, "bader_charges_e": {"Ir1": 0.43, "C2": -0.14, "C5": 0.02, "Cl9": -0.33, "Cl10": -0.34}, "work_function_eV": {"clean": 5.75, "with_it": 5.03}, "d_band_centre_of_the_bonded_atoms_when_clean_eV": -2.13, "largest_move_of_a_slab_atom_Å": 0.1, "wavenumbers_cm-1": "37 45 60 71 89 123 132 166 212 222 236 271 283 296 498 734 892 923 977 1150 1192 1351 1417 1428 1440 2916 2950 2982 2999 3020", "poses_and_their_eV_above_it_on_the_structures_mesh": [["Ir to 3 Ir; Cl to 1 Ir (×2)", 0.0], ["Ir to 3 Ir; Cl to 1 Ir (×2)", 0.03]], "structure_Å": "Ir1 0.00 0.00 2.17; C2 0.00 0.29 4.24; H3 0.44 -0.62 4.69; H4 -1.02 0.41 4.61; C5 0.85 1.53 4.51; H6 1.88 1.42 4.13; H7 0.42 2.43 4.06; H8 0.92 1.70 5.60; Cl9 -2.04 1.15 2.38; Cl10 1.96 -1.22 2.47; Ir(s) -1.04 -1.12 0.06; Ir(s) 1.77 -1.08 0.09; Ir(s) 0.40 1.37 0.05; Ir(s) -2.38 1.32 0.03"}, "doubts": ["Some of these results are doubtful; see the notes after them."], "notes_on_the_results": {"doubts": ["In DFT 1 of its 5 starts didn't stay whole, and the lowest of those became Ir(CH3CH)Cl2* + H*, so this minimum may be a high and short-lived one, whose energy is no guide to how strongly the face binds it."]}, "run_times": ["a search for a fragment's poses with the learned potential PET-MAD (106 atoms): 1,029 s on 16 vCPUs (AMD EPYC).", "relaxations with a learned potential, and not DFT (106 atoms): 31 s on one shared H100.", "rev-vdW-DF2 relaxation of a slab, 6 runs (96 to 106 atoms): 58 to 1,296 s each on 16 vCPUs (AMD EPYC, Intel Xeon).", "rev-vdW-DF2 single point on a slab, with a search for lower electronic states, 3 runs (96 to 106 atoms): 37 to 1,141 s each on 16 vCPUs (AMD EPYC, Intel Xeon).", "r²SCAN+rVV10 single point on a slab, with a search for lower electronic states, 2 runs (96 to 106 atoms): 275 to 276 s each on 16 vCPUs (AMD EPYC).", "optB88-vdW single point on a slab, with a search for lower electronic states, 2 runs (96 to 106 atoms): 70 to 107 s each on 16 vCPUs (AMD EPYC).", "RPBE single point on a slab, with a search for lower electronic states, 2 runs (96 to 106 atoms): 52 to 97 s each on 16 vCPUs (AMD EPYC).", "rev-vdW-DF2 force constants of an adsorbate by finite differences in the DFT code, 2 runs (106 atoms): 912 to 1,911 s each on 16 vCPUs (AMD EPYC, Intel Xeon)."]}